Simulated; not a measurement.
{"formula": "YTiIrO6", "space_group": "C2/c", "property": "magnetic ordering temperature, exchange couplings and magnons", "method": {"name": "r²SCAN linear response, with a classical Monte Carlo", "program": "The DFT code and UppASD 6.0.2"}, "notes": ["The spins are turned slightly, with all the electrons free to relax, and the energy is mapped on E = −Σ J e·e over pairs of unit vectors, so a positive J favours parallel spins.", "The magnons are from linear spin-wave theory without anisotropy.", "The Curie–Weiss temperature is much rougher than an ordering temperature, and can have the wrong sign where couplings compete.", "A coupling's neighbours are the number of such pairs that an atom of its first site has, on average.", "With the same couplings, quantum spins S would have mean-field and Curie–Weiss temperatures (S + 1)/S times as large as these classical ones.", "An element's sites are numbered as they come in the structure.", "The values leave out spin–orbit coupling.", "The remaining notes are on the crystal's structure and ground state.", "The magnetic orders were compared without spin–orbit coupling, which is strong on Ir, and can change which is lowest.", "r²SCAN can choose the wrong magnetic order, or give one to a crystal that really has none."], "caution": "The crystal's structure or ground state is in some doubt; see the notes after the results.", "structure": {"cell": {"a": 5.071, "b": 8.853, "c": 9.848, "beta": 91.01}, "sites": [["Y", "4a", 0, 0, 0], ["Ti", "4e", 0, 0.3454, 0.25], ["Ir", "4e", 0, 0.6651, 0.25], ["O", "8f", 0.1398, 0.4994, 0.1351], ["O", "8f", 0.1779, 0.1758, 0.6425], ["O", "8f", 0.1813, 0.1772, 0.1437]], "relaxed_in": "r²SCAN", "starting_structure": "a calculated one from the Alexandria database"}, "values": {"neel_temperature_K": 52, "mean_field_temperature_K": 75, "curie_weiss_temperature_K": 7.1, "model_keeps_the_order": true, "magnon_bandwidth_meV": 40, "fastest_magnon_speed_km_per_s": 8.8, "slowest_magnon_speed_km_per_s": 1.9, "mean_spins_with_what_they_induce_μB": {"Ir": 1.96}, "chief_couplings": [{"pair": "Ir–Ir", "distance_Å": 5.07, "neighbours": 2, "spins": "parallel", "J_meV": -2.25}, {"pair": "Ir–Ir", "distance_Å": 5.1, "neighbours": 4, "spins": "parallel", "J_meV": 3.8}, {"pair": "Ir–Ir", "distance_Å": 5.7, "neighbours": 2, "spins": "opposed", "J_meV": -1.87}, {"pair": "Ir–Ir", "distance_Å": 5.73, "neighbours": 2, "spins": "opposed", "J_meV": -0.89}, {"pair": "Ir–Ir", "distance_Å": 5.78, "neighbours": 2, "spins": "opposed", "J_meV": -0.36}, {"pair": "Ir–Ir", "distance_Å": 7.59, "neighbours": 2, "spins": "opposed", "J_meV": -0.79}, {"pair": "Ir–Ir", "distance_Å": 7.71, "neighbours": 2, "spins": "opposed", "J_meV": -0.48}, {"pair": "Ir–Ir", "distance_Å": 7.71, "neighbours": 2, "spins": "opposed", "J_meV": 0.11}]}, "ground_state": {"method": "r²SCAN", "program": "dft", "energy_above_hull_meV_per_atom": 64, "magnetic_order": "antiferromagnetic"}, "notes_on_the_results": {"notes": ["In this calculation it is an insulator, with a gap of 0.44 eV. That is judged on a k-mesh, between whose points so narrow a gap may close. The moment on O3 (0.23 μB) counts as induced, and not as a spin. Induced moments are by Hirshfeld's partitioning.", "All of one atom's couplings add up to: Ir +19.4 meV. In such a sum each counts as positive where it favours this order. The model fades them out between 7 and 14 Å, and each sum is of the faded ones, though the chief couplings are given whole. In the model, parallel spins lie 8.8 meV per spin above this order, with the structure held.", "In the model this order is stable against every small turn, so no spiral, canting or other order lies lower.", "The response is on a k-mesh of 72 points, with a smearing of 0.05 eV.", "Moments on 4d and 5d elements, here Ir, often shrink when they're turned far, which this model leaves out.", "The remaining notes are on the crystal's structure and ground state.", "The crystal's relaxation began in space group P-31c with 18 atoms in the primitive cell, and didn't keep that symmetry.", "Without a U, the gap in r²SCAN of a compound with moments on an open d shell can be several times too narrow.", "By the formula's charges, its Ir has four 5d electrons, and in an octahedron spin–orbit coupling usually leaves such an ion with no moment (J = 0). So the real crystal may well have no moments on Ir, and no order of them. In our tests K₂OsBr₆ and Ba₂YIrO₆ kept their moments even with the coupling, though both are really non-magnetic (Warzanowski et al., doi:10.1103/PhysRevB.108.125120, 2023; and Hammerath et al., arXiv:1707.06027, 2017)."]}, "run_times": {"this_property": ["r²SCAN single point (36 atoms, 48 k-points, spin-polarised, light settings): 30 s on 16 vCPUs (AMD EPYC).", "r²SCAN single point with exchange couplings (36 atoms, 72 k-points, spin-polarised): 19 min on 16 vCPUs (Intel Xeon).", "UppASD, classical Heisenberg Monte Carlo temperature scan with the model's ground state and spin waves (4 spins and 220 couplings per cell, supercells of some thousands of spins): 1.9 min on 2 vCPUs (AMD EPYC).", "Together these used 5.2 vCPU-hours."]}}